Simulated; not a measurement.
{"series": "Nb in place of Si at the dislocations of Si", "what_changes": "the dislocation", "about": "These values are gathered from the members' own records, and the series may have further members that aren't given here. A pair of members is compared in the methods that have both. The methods disagree on it if two put it in opposite orders, each by more than any stated margin, and it's otherwise too close to tell if one is within that margin. Signs are counted likewise. A percentage is null where the mean size is within the margin. Agreement between methods doesn't show that they're right.", "quantities": [{"quantity": "the binding energy at the best place found, with the Fermi level at mid-gap unless a note says otherwise, in eV (positive for attraction)", "methods_and_checks": ["Plane-wave PAW DFT, on periodic arrays of dislocations 1 to 4 nm apart. r²SCAN relaxed the structures, and the other methods are single points. This kind of calculation missed its small check against measurements. In Si, r²SCAN binds neutral O 44% and neutral B 90% more strongly than measured, and neutral Au 53% more weakly, though measurements average over sites. A weaker check of sites, mostly against images of nitride alloys, passed with 9 of 10: in eight cases in GaN, AlN and diamond (four from one experiment) r²SCAN puts the solute on the observed side of the core, as its size alone would, and in GaN it picks the dislocation that gathers more Al, but not the one that gathers more Mg. Binding energies in other hosts, and the charge levels, are unchecked."], "members": [{"member": "30° Shockley partial", "r²SCAN": 1.27, "HSE06": 1.27, "dielectric-dependent r²SCAN hybrid": 1.23}, {"member": "90° Shockley partial (double period)", "r²SCAN": 1.4, "HSE06": 1.43, "dielectric-dependent r²SCAN hybrid": 1.4}, {"member": "90° Shockley partial (single period)", "r²SCAN": 1.92, "HSE06": 1.98, "dielectric-dependent r²SCAN hybrid": 1.88}, {"member": "Frank partial of interstitial type", "r²SCAN": 2.17, "HSE06": 2.19, "dielectric-dependent r²SCAN hybrid": 2.19}, {"member": "Frank partial of vacancy type", "r²SCAN": 2.29, "HSE06": 2.27, "dielectric-dependent r²SCAN hybrid": 2.27}, {"member": "perfect 60° dislocation (glide set)", "note": "Its charge is +1 at the core and 0 in the perfect crystal. In r²SCAN the clean cell would itself take up charge at that Fermi level, so the neutral line isn't the true reference there.", "r²SCAN": 1.71, "HSE06": 1.79, "dielectric-dependent r²SCAN hybrid": 1.68}, {"member": "perfect screw dislocation (glide set)", "r²SCAN": 1.72, "HSE06": 1.76, "dielectric-dependent r²SCAN hybrid": 1.7}], "agreement": {"margin": 0.03, "all methods": {"on_each_member's_sign": {"agree": 7, "disagree": 0}, "on_each_pair's_order": {"agree": 20, "disagree": 0, "too_close_to_tell": 1}}, "HSE06 against r²SCAN": {"on_each_member's_sign": {"agree": 7, "disagree": 0}, "on_each_pair's_order": {"agree": 20, "disagree": 0, "too_close_to_tell": 1}, "mean_difference": 0.03, "mean_absolute_difference_as_percent_of_the_mean_size": 2.0, "mean_absolute_difference_in_changes_between_members_as_percent_of_their_mean_size": 9.1}, "dielectric-dependent r²SCAN hybrid against r²SCAN": {"on_each_member's_sign": {"agree": 7, "disagree": 0}, "on_each_pair's_order": {"agree": 20, "disagree": 0, "too_close_to_tell": 1}, "mean_difference": -0.0186, "mean_absolute_difference_as_percent_of_the_mean_size": 1.4, "mean_absolute_difference_in_changes_between_members_as_percent_of_their_mean_size": 5.6}}}]}